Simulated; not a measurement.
{"formula": "Ti2FeB2", "space_group": "Cmmm", "property": "Bader charges", "method": {"name": "r²SCAN, with Bader's analysis of the density", "program": "our DFT code", "known_error": "In our tests on over 100 crystals, our DFT code's and VASP's mean charges of an element differed by 0.01 e in the median, and by about 0.3 e at most, in perchlorates, where our DFT code's match a calculation with all the electrons."}, "notes": ["A Bader charge is not an oxidation state: in a salt it's usually smaller, and in an alloy it also counts how the atoms share the space.", "Our own script averages the atoms' charges, and gives any maximum of the density on a bond between two like atoms of a non-metal or metalloid to those atoms.", "Electrons between the atoms, as in an electride, count as an atom's unless the density has a maximum there.", "The remaining notes are on the crystal's structure and ground state.", "r²SCAN puts the magnetic metals Cr, Fe and Co too low in energy beside many of their compounds, so one that has been made can seem unstable, most of all where that element is among its competing phases.", "r²SCAN can give a metal moments that are too large, or that the real one lacks, and can choose the wrong order."], "values": {"mean_charges_e": {"Ti": 1.45, "Fe": -0.76, "B": -1.07}, "mean_basin_volumes_Å3": {"Ti": 8.9, "Fe": 15.0, "B": 9.7}}, "structure": {"cell": {"a": 3.021, "b": 10.93, "c": 3.161}, "sites": [["Ti", "4i", 0, 0.1332, 0], ["Fe", "2c", 0.5, 0, 0.5], ["B", "4j", 0, 0.2929, 0.5]], "relaxed_in": "r²SCAN", "starting_structure": "a calculated one from the Open Quantum Materials Database"}, "ground_state": {"method": "r²SCAN", "program": "our DFT code", "energy_above_hull_meV_per_atom": 34, "magnetic_order": "antiferromagnetic"}, "notes_on_the_results": {"notes": ["The remaining notes are on the crystal's structure and ground state.", "Another structure of this formula, one from Alexandria in space group P4/mbm, lies 18 meV per atom below the crystal."]}, "run_times": {"this_property": ["Our DFT code, r²SCAN single point with Bader charges (10 atoms, 864 k-points, spin-polarised): 26 s on 16 vCPUs (AMD EPYC)."]}}